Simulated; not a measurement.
{"formula": "BiOS", "space_group": "I4/mmm", "property": "lattice thermal conductivity", "of": {"temperature_K": 300}, "method": {"name": "harmonic phonons by finite displacements in r²SCAN+rVV10", "program": "Our DFT code for the forces and phonopy 4.13 for the interpolation, with our own scripts for the force constants and sums", "known_error": "In our tests of r²SCAN, 11 of 136 crystals with a measured structure had an imaginary mode, and in 7 crystals whose lowest mode was at 20i to 73i cm⁻¹, VASP's lay within 9 cm⁻¹ of it."}, "notes": ["Wavevectors q are in the reciprocal axes of the conventional cell.", "The vibrations are calculated without spin–orbit coupling, which can shift them with such heavy atoms.", "The remaining notes are on the crystal's structure and ground state.", "Without spin–orbit coupling, the gap in r²SCAN+rVV10 of a compound of Pb, Bi or Po can be far wider than the real one, as it is in PbTe and Bi₂Te₃.", "With spin–orbit coupling a gap in r²SCAN+rVV10 is usually too narrow, so it needn't be nearer the real one than the gap without."], "values": {"conductivity_W_per_m_K": null}, "structure": {"cell": {"a": 3.915, "c": 14.578}, "sites": [["Bi", "4e", 0, 0, 0.1629], ["O", "4d", 0, 0.5, 0.25], ["S", "4e", 0, 0, 0.4291]], "relaxed_in": "r²SCAN+rVV10", "starting_structure": "a calculated one from the Alexandria database"}, "ground_state": {"method": "r²SCAN+rVV10", "program": "our DFT code", "energy_above_hull_meV_per_atom": 81, "magnetic_order": "none"}, "notes_on_the_results": {"notes": ["No conductivity was calculated, since the Boltzmann equation needs every phonon to be real.", "There are imaginary modes at 1 of the 4 wavevectors that were calculated. The lowest calculated mode is 14i cm⁻¹ at the zone-boundary point q = (0, 0, 1). It has 89% of its kinetic energy on Bi, and moves the atoms mostly perpendicular to c. Bi moves furthest. So the crystal would probably distort at 0 K, unless zero-point motion prevents it. Heat can make such a structure stable, which harmonic phonons can't show."]}, "run_times": {"this_property": ["Our DFT code, r²SCAN+rVV10 single point (6 atoms, 512 k-points): 10 s on 4 vCPUs (AMD EPYC).", "Our DFT code, r²SCAN+rVV10 single point, 18 runs: from 9 s (6 atoms, 512 k-points) to 26 s (12 atoms, 256 k-points) on 16 vCPUs, summing to 4.7 min.", "Our DFT code, r²SCAN DFPT permittivity and Born charges with their ground state (6 atoms, 243 k-points, 1,125-point k-mesh for the density and further k-points of its own for the field's response): 30 s on 16 vCPUs (AMD EPYC).", "phonopy, phonon spectrum and thermal properties from given force constants (6 atoms): 2 s on 4 vCPUs (Intel Xeon).", "phonopy, phonon density of states from given force constants (6 atoms): 2 s on 4 vCPUs (Intel Xeon).", "Together these used 83 vCPU-minutes."]}}